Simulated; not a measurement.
{"formula": "CaEu2ReO6", "space_group": "P2_1/c", "property": "plasma frequency and Fermi velocity", "method": {"name": "r²SCAN", "program": "The DFT code and BoltzTraP2 26.3.1", "known_error": "In our tests on 28 metals, its plasma frequencies missed the measured ones by 13% in the median and were mostly too high, most of all in the magnets Fe and FeSn, at 1.7 and 2.6 times the measured."}, "notes": ["BoltzTraP2 interpolated the bands from 1548 irreducible k-points. The sums over the Fermi surface are at 300 K, without spin–orbit coupling. The plasma frequency is Drude's, unscreened. All electrons are taken to have one mean free path λ, which isn't calculated. Correlations that make electrons heavier are left out.", "r²SCAN puts europium's filled 4f states too high, so the real crystal may be a semiconductor, with no Fermi surface.", "These are the figures of the magnetic order that is given, and can change much with that order.", "The remaining notes are on the crystal's structure and ground state.", "r²SCAN can make the volume of a compound of divalent Eu 5% too small.", "The magnetic orders were compared without spin–orbit coupling, which is strong on Re, and can change which is lowest.", "r²SCAN can give a metal moments that are too large, or that the real one lacks, and can choose the wrong order."], "caution": "The crystal's structure or ground state is in some doubt; see the notes after the results.", "values": {"plasma_frequency_eV": 0.68, "rms_fermi_velocity_1e5_m_per_s": 0.68, "resistivity_times_mean_free_path_1e-16_ohm_m2": 79.4, "lowest_plasma_frequency_eV": 0.43, "highest_plasma_frequency_eV": 0.88, "resistivity_times_mean_free_path_along_best_axis_1e-16_ohm_m2": 49.5, "resistivity_times_mean_free_path_along_worst_axis_1e-16_ohm_m2": 186, "spin_polarisation_of_current_percent": 100}, "structure": {"cell": {"a": 5.634, "b": 5.878, "c": 9.83, "beta": 124.56}, "sites": [["Ca", "2a", 0, 0, 0], ["Eu", "4e", 0.2683, 0.0583, 0.7507], ["Re", "2d", 0.5, 0, 0.5], ["O", "4e", 0.1652, 0.0401, 0.2713], ["O", "4e", 0.2736, 0.6822, 0.0528], ["O", "4e", 0.3851, 0.2213, 0.0612]], "relaxed_in": "r²SCAN", "starting_structure": "a calculated one from the Open Quantum Materials Database"}, "ground_state": {"method": "r²SCAN", "program": "dft", "energy_above_hull_meV_per_atom": 0, "magnetic_order": "ferromagnetic"}, "notes_on_the_results": {"notes": ["The plasma frequency is 0.88 eV along b, 0.64 at 10° from c and 0.43 at 10° from the normal to the bc plane, with a root mean square of 0.68.", "The resistivity times λ is 49.5 × 10⁻¹⁶ Ω m² along b, 81.9 at 9° from c and 186 at 9° from the normal to the bc plane, with a harmonic mean of 79.4.", "The mean plasma frequency is 0.68 eV for the majority spin and 0.00 eV for the minority spin, which add in squares. In these sums the two spins have 0.50 and 0.00 states per eV and atom. With one relaxation time, the current's spin polarisation is 100%, in favour of the majority spin.", "The remaining notes are on the crystal's structure and ground state.", "r²SCAN puts europium's filled 4f states too high, which often closes a gap, and then makes its magnetic order unreliable. In that functional the crystal's electrons nearly fill whole bands, so the real one may well be a semiconductor.", "Spin–orbit coupling takes the ground state's density of states at the Fermi level from 0.60 to 0.82 per eV per atom. So large a change may come from a sharp peak, and is then unreliable."]}, "run_times": {"this_property": ["r²SCAN single point with band energies, 11 runs (20 atoms, 336 k-points, spin-polarised): from 89 s (bands at 84 k-points) to 3.0 min (bands at 320 k-points) on 16 vCPUs (Intel Xeon), summing to 25 min.", "BoltzTraP2, band interpolation and Boltzmann transport, 4 runs (20 atoms, 22 bands): from 6 s (84 irreducible k-points) to 14 s (1,548 irreducible k-points) on 4 vCPUs (AMD EPYC), summing to 33 s.", "Together these used 6.6 vCPU-hours."]}}